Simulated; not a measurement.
{"formula": "Cu2ZnSnS4", "space_group": "I-42m", "property": "point defect", "of": {"defect": "Al on Sn's site"}, "method": {"name": "r²SCAN supercell at one k-point, searched from several starting structures in PBEsol, corrected for its size, and set against HSE06's band edges", "program": "VASP 6.6.1, with our DFT code for the band edges and the permittivity, and pydefect 0.10.1 for the correction", "known_error": "Twenty-four acceptors' levels were 0.26 eV from measured ones on average, and mostly too deep; formation energies were 0.5 eV off for Schottky and Frenkel pairs, nearly all in halides, and a like calculation of neutral oxygen vacancies was 0.8 eV off."}, "notes": ["Only the nearest neighbours are listed, so longer bonds may be left out.", "The remaining notes are on the crystal's structure and ground state.", "r²SCAN puts Cu's and Ag's filled d levels too high, so such a compound's gap is typically 0.6 to 1.1 eV too narrow, and can close."], "caution": "Some of these results are doubtful; see the notes after them.", "values": {"host_band_gap_eV": 1.16, "stable_charges": [0, -1], "transition_levels": [{"charges": "0/-1", "above_valence_band_eV": 0.07, "below_conduction_band_eV": 1.08, "kind": "shallow acceptor"}], "formation_energy_with_fermi_level_at_valence_band_top_eV": {"0": 0.86, "-1": 0.94}, "formation_energy_with_fermi_level_in_mid_gap_eV": 0.36, "growth_for_these_energies": {"favours_the_defect": "most", "chemical_potentials_from_elements_at_0_K_eV": {"Al": -2.21, "Sn": -0.14}, "in_equilibrium_with": ["the phases into which the crystal would decompose, in its place", "solid ZnS from the Materials Project", "solid Cu₃SnS₄ from Alexandria", "solid CuAlS₂ from the Materials Project"]}}, "structure": {"cell": {"a": 5.404, "c": 10.855}, "sites": [["Cu", "4d", 0, 0.5, 0.25], ["Zn", "2a", 0, 0, 0], ["Sn", "2b", 0, 0, 0.5], ["S", "8i", 0.2424, 0.2424, 0.1328]], "relaxed_in": "r²SCAN", "starting_structure": "a calculated one from the Materials Project"}, "ground_state": {"method": "r²SCAN", "program": "our DFT code", "energy_above_hull_meV_per_atom": 5, "magnetic_order": "none"}, "notes_on_the_results": {"notes": ["Charges from +1 to −1 were calculated, in a supercell of 48 atoms whose images lie 10.1 Å apart. There, at one mean-value k-point, away from Γ, VASP relaxed six defect structures with PBEsol, and then, with r²SCAN, the best at each charge that the defect held. A relaxation stops, often at its first step in the second functional, once it is predicted to gain under 4 meV more in the first or 8 meV in the second, and that gain is counted. One that runs out of steps may have up to 50 meV left. The size correction (after Kumagai and Oba) uses a static permittivity of 10.5 to 11.2 by axis, from our DFT code's perturbation theory with r²SCAN. That functional gives this crystal a direct gap of only 0.33 eV, so the permittivity is a rough one, from a coarse k-mesh that avoids the points of high symmetry.", "Aligned by the mean electrostatic potential, HSE06's valence-band top lies 0.68 eV below r²SCAN's, and its conduction-band bottom 0.12 eV above r²SCAN's, whose gap is 0.35 eV with the supercell's settings. These values leave out spin–orbit coupling, which hardly changes the ground state's gap. Unless it is said below, a deep level stays put while those edges move, so its depth changes by that edge's shift.", "The level (0/−1) is shallow: no deeper state of its hole was found by a search that began in PBEsol, and a hydrogen-like model with a calculated band mass of 0.65 free-electron masses binds it by roughly 0.074 eV.", "At a charge of −1, it has 4 S at 2.27 Å, where Sn had 4 S at 2.44 Å.", "These energies put the crystal 5 meV per atom above its competing phases of other formulas, which is within the functional's error, so it is taken as level with them, which narrows the chemical potentials' range or fixes them.", "With the Fermi level less than 0.22 eV below the conduction-band bottom its energy is below zero, so it would form until it had pushed the Fermi level back.", "Another form of this crystal is 3 meV per atom lower, so this one may be unstable to a distortion that this supercell can't hold."]}, "run_times": {"this_property": ["Our DFT code, HSE06 single point with band energies (8 atoms, 5×5×5 k-mesh, bands at 1 k-point): 46 s on 16 vCPUs (AMD EPYC).", "Our DFT code, r²SCAN single point with band energies (8 atoms, 147 k-points, bands at 4 k-points): 7 s on 4 vCPUs (AMD EPYC).", "Our DFT code, r²SCAN DFPT permittivity and Born charges with their ground state (8 atoms, 75 k-points): 5.6 min on 4 vCPUs (AMD EPYC).", "Our DFT code, r²SCAN DFPT Γ-point phonons with their ground state (8 atoms, 75 k-points): 5.6 min on 16 vCPUs (AMD EPYC).", "pydefect, finite-size charge corrections, 7 runs: 2 s each on 4 vCPUs (AMD EPYC), summing to 14 s.", "Its runs, timed or not, include those on the perfect crystal, and any on an element, but not those behind its hull of competing phases."]}}